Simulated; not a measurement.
{"formula": "Rb2MoO4", "space_group": "C2/m", "property": "phonon spectrum", "method": {"name": "harmonic phonons by finite displacements in r²SCAN", "program": "The DFT code for the forces and phonopy 4.13 for the interpolation, with our own scripts for the force constants and sums", "known_error": "In our tests of r²SCAN on insulators without moments, the highest optical frequency at Γ, without any longitudinal shift, was typically 1.3% from the measured one (91 crystals) and the entropy at 298 K 1.2% (62), with nine in ten within about 6 and 4%, but one soft polar mode was 30% too low."}, "notes": ["The force constants are from frozen waves at 6 distinct wavevectors, on a superlattice that is at least 12 Å across.", "The LO–TO splitting is from Born charges and ε∞ found by perturbation theory with r²SCAN.", "The optical frequencies at Γ are without the shift of the longitudinal modes.", "The sums over the modes are given whether or not the crystal survives to each temperature, and leave out anharmonicity and thermal expansion.", "An instability between the calculated wavevectors could be missed, as could a weak one to a uniform strain.", "The Debye temperature is that of a Debye spectrum with the same mean frequency, and can lie far from the usual one, which rests on the sound waves.", "The dispersion's lines are in the reciprocal axes of the conventional cell, and run from Γ up to the wave that doubles the primitive cell. A point with * is interpolated, which is least sure for the lowest branches, and can make a real mode imaginary. At ζ = 0 the longitudinal modes have their shift for that direction.", "Wavevectors q are in the reciprocal axes of the conventional cell.", "The remaining notes are on the crystal's structure and ground state.", "In a wide-gap oxide of Ti, V, Nb, Ta, Mo or W, the gap in r²SCAN is typically 0 to 15% below the measured edge of absorption, by our tests."], "values": {"has_imaginary_modes": false, "highest_frequency_cm-1": 908, "optical_frequencies_at_gamma_cm-1": [43, 45, 59, 62, 67, 72, 74, 75, 79, 92, 97, 104, 109, 110, 116, 116, 119, 120, 142, 146, 150, 310, 311, 316, 320, 327, 332, 333, 340, 343, 364, 826, 827, 832, 832, 839, 851, 905, 906], "highest_longitudinal_frequency_at_gamma_cm-1": 907, "frequencies_at_zone_boundary_cm-1": {"q = (0, 0, 1/2)": [16, 24, 37, 46, 56, 65, 71, 76, 81, 83, 84, 86, 93, 94, 106, 107, 110, 111, 113, 118, 134, 134, 135, 162, 312, 315, 320, 322, 326, 334, 335, 335, 342, 359, 825, 831, 833, 838, 866, 877, 905, 908], "q = (1, 0, 1/2)": [38, 38, 49, 53, 59, 62, 74, 77, 78, 79, 83, 84, 84, 86, 99, 106, 109, 109, 112, 123, 129, 143, 148, 149, 304, 313, 314, 318, 328, 329, 335, 344, 356, 362, 822, 822, 837, 842, 846, 896, 905, 907], "q = (1/2, 1/2, 0)": [38, 46, 49, 49, 59, 61, 64, 67, 68, 79, 83, 88, 96, 97, 104, 107, 114, 114, 116, 120, 137, 142, 145, 151, 311, 312, 316, 319, 322, 337, 338, 342, 346, 357, 831, 832, 835, 840, 853, 888, 904, 905], "q = (1, 0, 0)": [39, 48, 49, 52, 54, 59, 64, 68, 76, 76, 87, 89, 90, 99, 103, 105, 105, 111, 113, 120, 126, 134, 145, 150, 308, 316, 320, 321, 323, 335, 339, 340, 354, 356, 820, 822, 843, 845, 852, 888, 906, 906], "q = (1/2, 1/2, 1/2)": [50, 52, 56, 57, 61, 65, 68, 69, 74, 81, 84, 90, 97, 97, 101, 104, 107, 108, 117, 122, 137, 139, 147, 151, 311, 315, 315, 318, 328, 333, 337, 339, 341, 356, 823, 829, 844, 848, 852, 885, 904, 905]}, "dispersion_cm-1": {"(ζ, 0, 0)": {"ζ = 0": [0, 0, 0, 43, 45, 59, 62, 67, 72, 74, 75, 79, 94, 97, 104, 110, 115, 116, 119, 120, 138, 146, 148, 150, 310, 311, 316, 324, 327, 333, 339, 340, 344, 364, 826, 832, 832, 834, 851, 892, 906, 906], "ζ = 1/2*": [22, 28, 47, 48, 58, 58, 63, 64, 68, 71, 75, 86, 93, 99, 103, 104, 113, 114, 117, 126, 132, 138, 143, 152, 309, 315, 316, 325, 327, 334, 337, 342, 345, 362, 823, 825, 839, 840, 851, 891, 905, 907], "ζ = 1": [39, 48, 49, 52, 54, 59, 64, 68, 76, 76, 87, 89, 90, 99, 103, 105, 105, 111, 113, 120, 126, 134, 145, 150, 308, 316, 320, 321, 323, 335, 339, 340, 354, 356, 820, 822, 843, 845, 852, 888, 906, 906]}, "(0, ζ, 0)": {"ζ = 0": [0, 0, 0, 43, 45, 59, 67, 71, 72, 74, 79, 86, 92, 97, 104, 109, 110, 116, 119, 120, 137, 142, 150, 152, 311, 313, 316, 320, 331, 332, 333, 340, 343, 364, 826, 827, 832, 839, 851, 893, 905, 906], "ζ = 1/2*": [35, 44, 51, 54, 56, 59, 66, 69, 71, 75, 78, 88, 91, 95, 104, 112, 115, 116, 117, 121, 135, 144, 146, 149, 312, 312, 316, 319, 320, 335, 342, 342, 345, 357, 824, 833, 838, 845, 851, 889, 904, 905], "ζ = 1": [39, 48, 49, 52, 54, 59, 64, 68, 76, 76, 87, 89, 90, 99, 103, 105, 105, 111, 113, 120, 126, 134, 145, 150, 308, 316, 320, 321, 323, 335, 339, 340, 354, 356, 820, 822, 843, 845, 852, 888, 906, 906]}, "(0, 0, ζ)": {"ζ = 0": [0, 0, 0, 43, 45, 59, 62, 67, 73, 74, 75, 79, 92, 97, 104, 109, 110, 116, 119, 120, 141, 146, 148, 150, 310, 311, 316, 327, 328, 333, 335, 340, 344, 364, 826, 832, 832, 837, 851, 886, 906, 907], "ζ = 1/4*": [11, 14, 42, 42, 50, 58, 68, 72, 72, 76, 78, 83, 92, 97, 105, 108, 109, 113, 114, 124, 138, 139, 142, 157, 310, 313, 318, 323, 328, 334, 334, 339, 343, 362, 826, 832, 833, 838, 857, 883, 905, 908], "ζ = 1/2": [16, 24, 37, 46, 56, 65, 71, 76, 81, 83, 84, 86, 93, 94, 106, 107, 110, 111, 113, 118, 134, 134, 135, 162, 312, 315, 320, 322, 326, 334, 335, 335, 342, 359, 825, 831, 833, 838, 866, 877, 905, 908]}}, "density_of_states": {"bin_width_cm-1": 50, "percent_of_modes": [6, 28, 21, 2, 0, 0, 21, 3, 0, 0, 0, 0, 0, 0, 0, 0, 10, 5, 5]}, "mean_frequency_cm-1": 294, "mean_frequency_by_element_cm-1": {"Rb": 82, "Mo": 286, "O": 403}, "debye_temperature_of_the_mean_frequency_K": 565, "widest_gap_cm-1": 456, "branch_groups": [{"branches": 24, "range_cm-1": [0, 162], "kinetic_energy_percent": {"Rb": 50, "O": 35, "Mo": 15}}, {"branches": 10, "range_cm-1": [304, 364], "kinetic_energy_percent": {"O": 90, "Mo": 10}}, {"branches": 6, "range_cm-1": [820, 897], "kinetic_energy_percent": {"O": 79, "Mo": 21}}, {"branches": 2, "range_cm-1": [903, 908], "kinetic_energy_percent": {"O": 100}}], "zero_point_energy_meV_per_atom": 54.8, "vibrational_free_energy_meV_per_atom": {"50 K": 54, "100 K": 49, "200 K": 30, "298 K": 1, "600 K": -123, "1000 K": -344}, "vibrational_entropy_J_per_K_mol_atoms": {"50 K": 5.3, "100 K": 12.9, "200 K": 23.8, "298 K": 31.4, "600 K": 46.7, "1000 K": 58.8}, "isochoric_heat_capacity_J_per_K_mol_atoms": {"50 K": 8.4, "100 K": 13.4, "200 K": 17.9, "298 K": 20.2, "600 K": 23.2, "1000 K": 24.2}, "isochoric_specific_heat_at_298_K_J_per_g_K": 0.426, "mean_on_site_force_constant_N_per_m": {"Rb": 38, "Mo": 984, "O": 240}, "rms_displacement_along_one_axis_at_298_K_Å": {"Rb": 0.148, "Mo": 0.122, "O": 0.166}, "rms_displacement_along_one_axis_at_0_K_Å": {"Rb": 0.053, "Mo": 0.042, "O": 0.074}, "rms_displacement_by_axis_at_298_K_Å": {"Rb": {"a": 0.146, "b": 0.16, "c": 0.14}, "Mo": {"a": 0.121, "b": 0.128, "c": 0.118}, "O": {"a": 0.16, "b": 0.182, "c": 0.159}}}, "structure": {"cell": {"a": 12.849, "b": 6.233, "c": 7.853, "beta": 115.66}, "sites": [["Rb", "4i", 0.012, 0, 0.2381], ["Rb", "4i", 0.3441, 0, 0.2547], ["Mo", "4i", 0.3258, 0, 0.7783], ["O", "4i", 0.1754, 0, 0.6282], ["O", "4i", 0.4093, 0, 0.6483], ["O", "8j", 0.1421, 0.2682, 0.078]], "relaxed_in": "r²SCAN", "starting_structure": "a measured one from the Crystallography Open Database"}, "ground_state": {"method": "r²SCAN", "program": "dft", "energy_above_hull_meV_per_atom": 0, "magnetic_order": "none"}, "notes_on_the_results": {"notes": ["The zone's boundary is listed only where a wave doubles the cell. The softest mode there has 49% of its kinetic energy on Rb, 29% on Mo and 21% on O, and moves the atoms mostly along a. O moves furthest."]}, "run_times": {"this_property": ["r²SCAN single point, 27 runs (14 atoms, 48 k-points): 13 to 23 s each on 4 vCPUs (AMD EPYC), summing to 8.8 min.", "r²SCAN single point, 81 runs (28 atoms, 24 k-points): 7 to 18 s each on 16 vCPUs (AMD EPYC), summing to 18 min.", "r²SCAN DFPT permittivity and Born charges with their ground state (14 atoms, 36 k-points, further k-points of its own for the field's response): 11 s on 16 vCPUs (AMD EPYC).", "phonopy, phonon spectrum and thermal properties from given force constants (14 atoms): 5 s on 4 vCPUs (AMD EPYC).", "phonopy, phonon density of states from given force constants (14 atoms): 3 s on 4 vCPUs (AMD EPYC).", "phonopy, phonon dispersion from given force constants (14 atoms): 2 s on 4 vCPUs (AMD EPYC).", "Together these used 5.4 vCPU-hours."]}}